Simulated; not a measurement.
{"formula": "RhAs3", "space_group": "Im-3", "property": "relaxed structure and ground state", "method": {"name": "LDA", "program": "dft", "in_general": "The crystal is relaxed with density functional theory in a plane-wave PAW code, using LDA, the local density approximation, with spin. DFT starts from a learned potential's guess (PET-MAD or PET-OMat) where that lies near the starting structure, and from the starting structure too where the guess goes far. A few collinear magnetic orders are tried wherever a moment survives, and the relaxation keeps the starting symmetry unless such an order lowers it. All this is at 0 K, for perfectly ordered crystals, without zero-point energy, spin–orbit coupling, a Hubbard U or long-range dispersion forces.", "caveats": ["Its PAW files were made for PBE, and in tests two programs' LDA formation energies typically differed by 0.01 eV per atom, and by 0.02 in oxides."]}, "values": {"volume_Å3_per_atom": 18.52, "density_g_per_cm3": 7.34, "formation_energy_eV_per_atom": -0.468, "band_gap_eV": 0.0, "magnetic_order": "none"}, "structure": {"cell": {"a": 8.4}, "sites": [["Rh", "8c", 0.25, 0.25, 0.25], ["As", "24g", 0, 0.1469, 0.3479]], "relaxed_in": "LDA", "starting_structure": "a measured one from the Crystallography Open Database", "before_relaxation": {"space_group": "Im-3", "cell": {"a": 8.451}, "sites": [["Rh", "8c", 0.25, 0.25, 0.25], ["As", "24g", 0, 0.1459, 0.3483]]}}, "measured": ["Measured at an unlisted temperature: a = 8.451 Å (Acta Chemica Scandinavica A 28, 99, 1974; COD 9015095). The relaxed volume is 1.8% smaller. In the measured cell, the relaxed fractional coordinates put every atom within 0.01 Å of its measured place."], "notes_on_the_results": {"notes": ["Relaxed RhAs₃: space group Im-3, 16 atoms in the primitive cell, 18.52 Å³ per atom, 7.34 g/cm³", "Neighbours: Rh has 6 As at 2.42 Å [RhAs₆ octahedron, angles 84 to 96°]. As has 2 Rh at 2.42 Å and 2 As at 2.47 and 2.55 Å.", "Formation energy: −0.468 eV per atom, from fcc Rh (space group Fm-3m) and grey As (space group R-3m).", "Magnetism: no moments survive from a start with parallel spins.", "Band gap (LDA): none, or under 0.05 eV, as the valence and conduction bands touch or nearly do. They are at most 0.01 eV apart, and the search goes no further. The density of states at the Fermi level, averaged over about 0.1 eV, is under 0.02 per eV per atom."]}, "run_times": {"this_calculation": ["LDA single point, 4 runs (16 atoms): from 4 s (5×5×5 k-mesh, light settings) to 8 s (7×7×7 k-mesh) on 4 vCPUs (AMD EPYC), summing to 25 s.", "LDA relaxation (16 atoms, 5×5×5 k-mesh, 5 steps): 9 s on 4 vCPUs (AMD EPYC).", "LDA single point with band energies, 2 runs (16 atoms, 6×6×6 k-mesh): 9 s (bands at 16 k-points) and 15 s (bands at 59 k-points) on 4 vCPUs (AMD EPYC).", "LDA single point with band energies (16 atoms, 6×6×6 k-mesh, bands at 151 k-points): 16 s on 16 vCPUs (AMD EPYC).", "Together these used 8.1 vCPU-minutes."]}}